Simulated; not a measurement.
{"formula": "MgAlON", "space_group": "Pca2_1", "property": "dielectric response", "method": {"name": "r²SCAN perturbation theory, at 0 K", "program": "dft", "known_error": "In our tests against measurements, in r²SCAN, electronic permittivities of main-group and closed-shell compounds were typically 4% too high (65 crystals), and static ones under 20 were 4% off (85, mostly measured at room temperature)."}, "notes": ["The indices and the reflectance, at normal incidence, hold well below the gap and above the vibrations, and the polarisability is by Clausius and Mossotti's relation. A single permittivity is a mean over directions, and the single index and the reflectance follow from the mean electronic permittivity. The principal indices are listed lowest first, and the birefringence is their spread.", "Tensors have x along a and y in the plane of a and b, and a Born tensor is that of the atom at its site's listed position, with a row for each direction of the field.", "The listed frequencies are harmonic, at Γ and transverse, with each degenerate set given once. Stability away from Γ wasn't calculated.", "The static permittivity is for a cell that keeps its shape, so it leaves out any part from a piezoelectric strain.", "The remaining notes are on the crystal's structure and ground state.", "The gap in r²SCAN is typically 20 to 30% too narrow, by our tests."], "values": {"static_permittivity": 7.06, "electronic_permittivity": 3.49, "ionic_permittivity": 3.57, "refractive_index": 1.87, "principal_refractive_indices": [1.835, 1.868, 1.901], "birefringence": 0.067, "reflectance_below_the_gap": 0.092, "electronic_polarisability_Å3_per_formula_unit": 4.81, "static_permittivity_tensor": [[6.69, 0, 0], [0, 6.62, 0], [0, 0, 7.86]], "electronic_permittivity_tensor": [[3.49, 0, 0], [0, 3.37, 0], [0, 0, 3.62]], "born_charges_e": [{"site": "Mg", "mean": 1.96, "tensor": [[1.85, -0.04, 0.02], [0.03, 2.12, -0.03], [0, 0.01, 1.91]]}, {"site": "Al", "mean": 2.44, "tensor": [[2.53, 0.12, -0.02], [-0.02, 2.1, 0], [0.02, -0.06, 2.68]]}, {"site": "O", "mean": -2.04, "tensor": [[-1.89, 0.19, -0.08], [0.2, -2.34, 0.1], [-0.05, 0.07, -1.9]]}, {"site": "N", "mean": -2.35, "tensor": [[-2.49, -0.21, 0.07], [-0.17, -1.89, -0.12], [0.04, -0.06, -2.69]]}], "infrared_active_frequencies_cm-1": [181, 210, 253, 258, 280, 299, 347, 363, 367, 377, 394, 401, 434, 448, 466, 473, 481, 502, 507, 545, 546, 575, 582, 591, 616, 650, 655, 690, 706, 724, 724, 748, 770], "permittivity_that_each_adds": [0.0, 0.0, 0.0, 0.06, 0.02, 0.01, 0.04, 0.0, 0.02, 0.0, 0.01, 0.04, 0.01, 0.61, 0.02, 0.07, 0.03, 0.36, 0.01, 0.06, 0.5, 0.08, 0.14, 0.38, 0.03, 0.03, 0.13, 0.38, 0.42, 0.0, 0.04, 0.03, 0.03], "other_optical_frequencies_cm-1": [204, 270, 272, 380, 424, 468, 485, 508, 577, 607, 714, 748], "highest_polar_longitudinal_frequency_cm-1": 879}, "structure": {"cell": {"a": 5.525, "b": 6.355, "c": 5.062}, "sites": [["Mg", "4a", 0.0829, 0.1343, 0], ["Al", "4a", 0.0867, 0.6143, 0.0067], ["O", "4a", 0.067, 0.1382, 0.6016], ["N", "4a", 0.0975, 0.6105, 0.6374]], "relaxed_in": "r²SCAN", "starting_structure": "a calculated one from the Open Quantum Materials Database"}, "ground_state": {"method": "r²SCAN", "program": "dft", "energy_above_hull_meV_per_atom": 85, "magnetic_order": "none"}, "notes_on_the_results": {"notes": ["Of the 3.57 that the ions add to the mean permittivity, 0.61 comes from the vibration at 448 cm⁻¹ (kinetic energy 65% O and 27% Mg), 0.50 from that at 546 cm⁻¹ (55% O, 25% Mg and 18% Al) and 0.42 from that at 706 cm⁻¹ (69% N and 30% Al). The polar vibrations' mean frequency, weighted by what each adds and taken over inverse squares, is 542 cm⁻¹. That leaves out those under 347 cm⁻¹, which together add only 0.09.", "The lowest optical vibration's kinetic energy is 43% Mg, 22% Al, 21% O and 14% N, and the highest one's 81% N and 15% Al."]}, "run_times": {"this_property": ["r²SCAN DFPT Γ-point phonons, permittivity and Born charges with their ground state (16 atoms, 48 k-points, further k-points of its own for the field's response): 43 s on 16 vCPUs (AMD EPYC)."]}}